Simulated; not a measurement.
{"formula": "Nb3Sb(PO4)6", "space_group": "Pc", "property": "band gap", "method": {"name": "HSE06, without phonons or spin–orbit coupling, but for the values that name the coupling", "program": "dft", "known_error": "In our tests on 25 oxides of early transition metals to which it gave 2 to 4 eV, HSE06 missed the measured gap, mostly an edge of absorption, by 0.4 eV on average, and was usually too wide."}, "notes": ["The change that spin–orbit coupling makes to the gap is from HSE06 made self-consistent with it.", "Coordinates of k are in the reciprocal axes of the conventional cell."], "caution": "The crystal's structure or ground state is in some doubt; see the notes after the results.", "structure": {"cell": {"a": 8.658, "b": 8.936, "c": 14.926, "beta": 124.31}, "sites": [["Nb", "2a", 0, 0.2256, 0], ["Nb", "2a", 0.2252, 0.2089, 0.7304], ["Nb", "2a", 0.4997, 0.2787, 0.4984], ["Sb", "2a", 0.7313, 0.2773, 0.2354], ["P", "2a", 0.1272, 0.118, 0.4804], ["P", "2a", 0.3326, 0.363, 0.9717], ["P", "2a", 0.3773, 0.1402, 0.2588], ["P", "2a", 0.6195, 0.3426, 0.7623], ["P", "2a", 0.8225, 0.0017, 0.6031], ["P", "2a", 0.9066, 0.4877, 0.6142], ["O", "2a", -0.0212, 0.1182, 0.666], ["O", "2a", 0.0838, 0.3929, 0.6547], ["O", "2a", 0.1004, 0.0541, 0.9642], ["O", "2a", 0.1768, 0.3549, 0.9922], ["O", "2a", 0.2157, 0.1467, 0.6018], ["O", "2a", 0.1949, 0.1987, 0.1566], ["O", "2a", 0.2559, 0.282, 0.8628], ["O", "2a", 0.2751, 0.1656, 0.4587], ["O", "2a", 0.362, 0.4702, 0.4588], ["O", "2a", 0.3337, 0.0093, 0.7923], ["O", "2a", 0.4313, 0.2536, 0.3507], ["O", "2a", 0.47, 0.2852, 0.78], ["O", "2a", 0.512, 0.2908, 0.0597], ["O", "2a", 0.5302, 0.1232, 0.2404], ["O", "2a", 0.5652, 0.2941, 0.6489], ["O", "2a", 0.6374, 0.0882, 0.5367], ["O", "2a", 0.6343, 0.4921, 0.2774], ["O", "2a", 0.7313, 0.3872, 0.5439], ["O", "2a", 0.8023, 0.2578, 0.8469], ["O", "2a", 0.8299, 0.1011, 0.1849], ["O", "2a", 0.8483, 0.0819, 0.0218], ["O", "2a", 0.9101, 0.4419, 0.2063], ["O", "2a", 0.9016, 0.3942, 0.0362], ["O", "2a", 0.9475, 0.2012, 0.4116]], "relaxed_in": "r²SCAN", "starting_structure": "a calculated one from the Materials Project"}, "values": {"band_gap_eV": 2.91, "gap_type": "indirect", "valence_top_at": "zone-boundary point k = (0.5, 0, 0)", "conduction_bottom_at": "zone-boundary point k = (0, 0.5, 0)", "least_direct_gap_eV": 2.96, "least_direct_gap_at": "zone-boundary point k = (0, 0.5, 0)", "band_gap_with_spin_orbit_eV": 2.89, "least_direct_gap_with_spin_orbit_eV": 2.95}, "ground_state": {"method": "r²SCAN", "program": "dft", "energy_above_hull_meV_per_atom": 0, "band_gap_eV": 2.11, "band_gap_with_spin_orbit_eV": 2.08, "magnetic_order": "none"}, "notes_on_the_results": {"notes": ["The remaining notes are on the crystal's structure and ground state.", "The crystal's relaxation moved far from the starting structure."]}, "run_times": {"this_property": ["HSE06 single point with band energies, 2 runs (68 atoms): 70 s (4 k-points, bands at 2 k-points) and 2.5 min (8 k-points, bands at 7 k-points) on 32 vCPUs (Intel Xeon).", "HSE06+SOC single point with band energies (68 atoms, 4 k-points, bands at 2 k-points): 4.7 min on 32 vCPUs (Intel Xeon).", "Together these used 4.5 vCPU-hours."]}}